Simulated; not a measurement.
{"formula": "Al11O15N", "space_group": "P1", "property": "point defect", "of": {"defect": "N on O's site", "site": ["O", "1a", 0.7754, 0.7425, 0.9853]}, "method": {"name": "HSE06 supercell at one k-point, with the atoms held where r²SCAN left them after a search in PBEsol, and corrected for its size", "program": "VASP 6.6.1, with our DFT code for the band gap and the permittivities, and pydefect 0.10.1 for the correction"}, "notes": ["Charges from +1 to −1 were calculated, in a supercell of 108 atoms whose images lie 11.1 Å apart. There, at one mean-value k-point, away from Γ, VASP relaxed eleven defect structures with PBEsol, and then, with r²SCAN, the best at each charge that the defect held. A relaxation stops, often at its first step in the second functional, once it is predicted to gain under 4 meV more in the first or 8 meV in the second, and that gain is counted. One that runs out of steps may have up to 50 meV left. The size correction (after Kumagai and Oba) uses a static permittivity of 8.5 to 9.1 by axis. Of three sites it is on the one that is lowest at a charge of −1, by 0.23 and 1.38 eV in PBEsol. Its other charges were started only there, and on another site its levels may differ. Of the 15 sites that O has, only three were calculated.", "But for a few atoms, the crystal's cell is nearly 2 copies of a smaller one. The smaller cell's bands and phonon branches are folded into this one's zone, so a gap may be direct, or a state or mode lie at Γ, only by that folding.", "Only the nearest neighbours are listed, so longer bonds may be left out.", "The remaining notes are on the crystal's structure and ground state.", "The gap in r²SCAN is typically 20 to 30% too narrow, by our tests."], "caution": "Some of these results are doubtful; see the notes after them.", "structure": {"cell": {"a": 5.58, "b": 5.642, "c": 7.872, "alpha": 89.85, "beta": 88.84, "gamma": 89.77}, "sites": [["Al", "1a", 0, 0, 0], ["Al", "1a", 0.0009, 0.4875, 0.0002], ["Al", "1a", 0.0145, 0.2455, 0.6168], ["Al", "1a", 0.0311, 0.7396, 0.3555], ["Al", "1a", 0.2668, 0.2421, 0.2382], ["Al", "1a", 0.2721, 0.7498, 0.7372], ["Al", "1a", 0.5007, 0.745, 0.1191], ["Al", "1a", 0.5196, 0.236, 0.8568], ["Al", "1a", 0.5343, 0.002, 0.4844], ["Al", "1a", 0.5328, 0.4884, 0.4743], ["Al", "1a", 0.7596, 0.7499, 0.738], ["O", "1a", 0.0163, 0.9745, 0.7453], ["O", "1a", 0.0171, 0.5157, 0.7461], ["O", "1a", 0.035, 0.4869, 0.2278], ["O", "1a", 0.0365, 0.9951, 0.2283], ["O", "1a", 0.242, 0.7405, 0.978], ["O", "1a", 0.2484, 0.2436, 0.9927], ["O", "1a", 0.2812, 0.2465, 0.4818], ["O", "1a", 0.283, 0.7342, 0.4968], ["O", "1a", 0.497, 0.4889, 0.245], ["O", "1a", 0.4975, 0.9958, 0.2508], ["O", "1a", 0.5161, 0.5079, 0.7297], ["O", "1a", 0.7531, 0.2488, 0.4987], ["O", "1a", 0.7619, 0.7383, 0.4896], ["O", "1a", 0.7754, 0.7425, 0.9853], ["O", "1a", 0.7877, 0.2458, 0.972], ["N", "1a", 0.5149, 0.9737, 0.727]], "relaxed_in": "r²SCAN", "starting_structure": "a calculated one from the Materials Project"}, "values": {"host_band_gap_eV": 5.96, "stable_charges": [1, 0, -1], "transition_levels": [{"charges": "+1/0", "above_valence_band_eV": 1.13, "below_conduction_band_eV": 4.83}, {"charges": "0/-1", "above_valence_band_eV": 1.26, "below_conduction_band_eV": 4.7}]}, "ground_state": {"method": "r²SCAN", "program": "our DFT code", "energy_above_hull_meV_per_atom": 53, "magnetic_order": "none"}, "notes_on_the_results": {"notes": ["VASP then ran HSE06 on three of the defect's structures and on the perfect cell, with the atoms held. Those are the states that were stable in r²SCAN or might become so, and the hybrid hasn't tested any other charge. The valence-band top is the perfect cell's highest level, moved by r²SCAN's step from its k-point to the true top, and the gap of 6.0 eV is HSE06's by our DFT code.", "As the Fermi level rises through the gap, the defect's charge goes from +1 to 0, then −1. (+1/0) lies 1.13 eV above the valence-band top and 4.83 eV below the conduction-band bottom. (0/−1) lies 1.26 eV above the valence-band top and 4.70 eV below the conduction-band bottom.", "Counting from the valence-band top, the study from r²SCAN's energies, in the same gap, has (+1/0) at 0.97 eV; (0/−1) at 1.51 eV.", "At a charge of −1, it has 4 Al at 1.80 to 1.88 Å, where O had 4 Al at 1.84 to 1.95 Å. At a charge of 0, with one unpaired electron and 82% of the atoms' spin on two N, it has 4 Al at 1.84 to 1.96 Å, where O had 4 Al at 1.84 to 1.95 Å. At a charge of +1, it has 1 N at 1.74 Å and 3 Al at 1.87 to 1.97 Å, where O had 4 Al at 1.84 to 1.95 Å (of which 1 Al is now 2.39 Å away), and lies 0.5 Å off the site.", "The charge 0 is stable by only 0.07 eV, which is within this method's error, so it may not be stable at all. In the study in r²SCAN, the last hole at a charge of +1 is bound hardly more deeply, if at all, than one that traps itself in the perfect crystal, which gains 1.19 eV with its self-interaction avoided. So it may belong or pass to the host, and that charge may not be stable. HSE06 often makes so wide a gap too narrow, by a few tenths of an eV or, in the widest, by over 2 eV, so levels may lie further from one edge or both than is given, and one just inside the true gap may be missed."], "on_the_method": {"known_error": "This sort of defect wasn't checked systematically, but donors' levels deeper than 0.1 eV were 0.3 eV from measured ones on average, and anion vacancies' 0.5 eV."}}, "run_times": {"this_property": ["Our DFT code, r²SCAN single point (27 atoms, 36 k-points): 31 s on 4 vCPUs (Intel Xeon Platinum 8375C).", "Our DFT code, HSE06 single point with band energies (27 atoms, 24 k-points, bands at 1 k-point): 1.7 min on 16 vCPUs (AMD EPYC).", "Our DFT code, r²SCAN single point with band energies (27 atoms, 72 k-points, bands at 4 k-points): 13 s on 16 vCPUs (AMD EPYC).", "Our DFT code, r²SCAN DFPT Γ-point phonons, permittivity and Born charges with their ground state (27 atoms, 36 k-points, further k-points of its own for the field's response): 62 s on 16 vCPUs (AMD EPYC).", "pydefect, finite-size charge corrections, 12 runs: 2 s each on 4 vCPUs, summing to 24 s.", "Its runs, timed or not, include those on the perfect crystal, and the semilocal search for the defect's structures."]}}